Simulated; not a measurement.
{"formula": "CaAuF6", "space_group": "P-1", "property": "magnetic ordering temperature, exchange couplings and magnons", "method": {"name": "r²SCAN fit to collinear orders' energies, with a classical Monte Carlo", "program": "The DFT code and UppASD 6.0.2", "known_error": "On insulators in our tests, it came within a quarter of the measured ordering temperature for 8 of 17, and was mostly too high."}, "notes": ["These values belong to the calculated collinear order, which may well not be the real one, and another order would have others.", "The couplings are from the energies of collinear orders, with the relaxed crystal held. 32 runs were made, in cells of up to 32 atoms. The k-meshes have 24 to 48 points.", "The model leaves out anisotropy, which can hold a collinear order against a small gain.", "The Curie–Weiss temperature is much rougher than an ordering temperature, and can have the wrong sign where couplings compete.", "A coupling's neighbours are the number of such pairs that an atom of its first site has, on average.", "With the same couplings, quantum spins S would have mean-field and Curie–Weiss temperatures (S + 1)/S times as large as these classical ones.", "The values leave out spin–orbit coupling.", "The remaining notes are on the crystal's structure and ground state.", "r²SCAN can choose the wrong magnetic order, or give one to a crystal that really has none."], "caution": "Some of these results are doubtful; see the notes after them.", "structure": {"cell": {"a": 4.227, "b": 5.304, "c": 5.658, "alpha": 74.63, "beta": 67.7, "gamma": 78.63}, "sites": [["Ca", "1a", 0, 0, 0], ["Au", "1h", 0.5, 0.5, 0.5], ["F", "2i", 0.1829, 0.2537, 0.5595], ["F", "2i", 0.1651, 0.6805, 0.7621], ["F", "2i", 0.4662, 0.7904, 0.1515]], "relaxed_in": "r²SCAN", "starting_structure": "a calculated one from the Alexandria database"}, "values": {"neel_temperature_K": null, "mean_field_temperature_K": null, "curie_weiss_temperature_K": -105, "model_keeps_the_order": false, "magnon_bandwidth_meV": null, "mean_spins_with_what_they_induce_μB": {"Au": 1.0}, "chief_couplings": [{"pair": "Au–Au", "distance_Å": 6.65, "neighbours": 2, "spins": "opposed", "J_meV": -13.3}, {"pair": "Au–Au", "distance_Å": 8.45, "neighbours": 2, "spins": "parallel", "J_meV": -0.27}, {"pair": "Au–Au", "distance_Å": 8.45, "neighbours": 2, "spins": "opposed", "J_meV": -0.1}]}, "ground_state": {"method": "r²SCAN", "program": "dft", "energy_above_hull_meV_per_atom": 67, "magnetic_order": "antiferromagnetic"}, "notes_on_the_results": {"notes": ["They are fitted to E = −Σ J e·e over pairs of unit vectors, so a positive J favours parallel spins. There are 13 couplings, out to 8.5 Å, which take in those of longer bonds. Of the couplings, 10 are too small to tell from none, and taken as none. The fit misses the energies by 0.11 meV per spin, where those energies span 27 meV per spin.", "All of one atom's couplings add up to: Au +26.2 meV. In such a sum each counts as positive where it favours this order. In the model, parallel spins lie 27 meV per spin above this order, with the structure held.", "Cooled in UppASD, the model ends in a spiral or canted state, 0.43 meV per spin below this order. That gain is 3.2% of the cooled state's energy. In that state the Au–Au pairs at 8.45 Å that are parallel in this order have a mean cosine of −0.97, and the Au–Au pairs at 8.45 Å that are opposed in this order have a mean cosine of −0.12.", "In a classical Monte Carlo (UppASD) the cooled state orders at 15 K, against 104 K in mean field. Since that state isn't the collinear order that was calculated, neither of its temperatures is given as a value. In one direction its order has next to no stiffness, since its layers or chains are hardly coupled or since couplings cancel, and a lone layer or chain of such spins never quite orders. So the Monte Carlo's figure is only an estimate: the temperature at which the order spreads across the finite sample that was simulated, or across one of its layers. Whether and where the real crystal orders would depend on its anisotropy and on quantum fluctuations, which are left out.", "The remaining notes are on the crystal's structure and ground state.", "Without a U, the gap in r²SCAN of a compound with moments on an open d shell can be several times too narrow."]}, "run_times": {"this_property": ["r²SCAN single point, 32 runs (spin-polarised): from 7 s (16 atoms, 48 k-points) to 17 s (32 atoms, 24 k-points) on 16 vCPUs (AMD EPYC), summing to 5.8 min.", "UppASD, classical Heisenberg Monte Carlo temperature scan with the model's ground state (2 spins and 6 couplings per cell, supercells of some thousands of spins): 27 s on 16 vCPUs (AMD EPYC).", "Together these used 99 vCPU-minutes."]}}